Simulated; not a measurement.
{"formula": "Tl3CrSb2Se6", "space_group": "C2/m", "property": "magnetic ground state among collinear orders", "method": {"name": "r²SCAN+rVV10", "program": "dft", "known_error": "On insulators without a U in our tests, it told rightly whether a magnet has a net moment or is an antiferromagnet in 124 of 135, missed measured ordered moments by 0.4 μB on average, and gave an order to 9 of 22 that really have none. Its competing phases and elements may have used any of our builds. Put on one zero, their energies agreed within 0.13 meV per atom in nine of ten, but about one magnetic run in fifty ended in another state."}, "notes": ["The moments are spins alone, and a site's is that within a sphere whose radius is about 0.4 of its atom's shortest bond.", "A label such as Se1 counts that element's sites, in the structure's order.", "The values with spin–orbit coupling rest on a further run, with no atom moved and the spins started along c. All the others leave it out."], "caution": "Some of these results are doubtful; see the notes after them.", "structure": {"cell": {"a": 6.983, "b": 12.028, "c": 7.899, "beta": 106.85}, "sites": [["Tl", "2a", 0, 0, 0], ["Tl", "4g", 0, 0.324, 0], ["Cr", "2d", 0, 0.5, 0.5], ["Sb", "4h", 0, 0.1666, 0.5], ["Se", "4i", 0.266, 0, 0.7067], ["Se", "8j", 0.216, 0.3481, 0.6969]], "relaxed_in": "r²SCAN+rVV10", "starting_structure": "a calculated one from the Alexandria database"}, "values": {"magnetic_order": "ferromagnetic", "kind_of_order_is_decided_in_this_method": false, "net_moment_μB_per_formula_unit": 3.0, "magnetisation_T": 0.11, "site_moments_μB": {"Cr": 2.92, "Se1": -0.04, "Se2": -0.04}, "with_spin_orbit": {"sizes_of_spin_moments_μB": {"Cr": 2.92}, "net_spin_moment_μB_per_formula_unit": 2.99}, "without_it_on_the_same_k_points": {"sizes_of_spin_moments_μB": {"Cr": 2.92}, "net_spin_moment_μB_per_formula_unit": 3.0}, "list_of_orders": [{"order": "spins opposed in all of the Cr–Cr pairs at 6.95 Å and all at 7.90 Å", "energy_meV_per_magnetic_atom": -0.6}, {"order": "spins opposed in half of the Cr–Cr pairs at 6.95 Å and none at 7.90 Å", "energy_meV_per_magnetic_atom": -0.2}, {"order": "parallel spins", "energy_meV_per_magnetic_atom": 0}, {"order": "spins opposed in 3/4 of the Cr–Cr pairs at 6.95 Å and all at 7.90 Å", "energy_meV_per_magnetic_atom": 2.1}]}, "ground_state": {"method": "r²SCAN+rVV10", "program": "dft", "energy_above_hull_meV_per_atom": 20}, "notes_on_the_results": {"notes": ["By their coarse meshes of k-points, the list's energies can be several meV off.", "The magnetic order is undecided, since the lowest states are too close to rank with confidence. One of them has opposed spins and no net moment, and the values are for another.", "This is the lowest state found from eight collinear starts. The list's distances and energies, per Cr, are from rougher runs with fewer k-points, on the structure relaxed from parallel spins. With the two compared states relaxed and with the full k-points, the best other state lies 0.3 meV per Cr higher. The gap depends on the order: in r²SCAN+rVV10 and on the same k-points, another state, with opposed spins and no net moment, has a gap that is 0.47 eV wider. The list leaves out further states, from +4.6 up.", "Calculated moments can open a gap as narrow as this crystal's in one that is really a metal, as r²SCAN's do in TaSe₂, though a real gap may also be wider."]}}